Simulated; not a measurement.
{"formula": "Ca3YCo8P8", "space_group": "P4/mmm", "property": "Bader charges", "method": {"name": "r²SCAN, with Bader's analysis of the density", "program": "our DFT code", "known_error": "In our tests on over 100 crystals, our DFT code's and VASP's mean charges of an element differed by 0.01 e in the median, and by about 0.3 e at most, in perchlorates, where our DFT code's match a calculation with all the electrons."}, "notes": ["Sites are numbered by element in the order of the structure's list, and are given only where an element's atoms differ by 0.05 e or more.", "A Bader charge is not an oxidation state: in a salt it's usually smaller, and in an alloy it also counts how the atoms share the space.", "Our own script averages the atoms' charges, and gives any maximum of the density on a bond between two like atoms of a non-metal or metalloid to those atoms.", "Electrons between the atoms, as in an electride, count as an atom's unless the density has a maximum there.", "The remaining notes are on the crystal's structure and ground state.", "r²SCAN puts the magnetic metals Cr, Fe and Co too low in energy beside many of their compounds, so one that has been made can seem unstable, most of all where that element is among its competing phases.", "r²SCAN can give a metal moments that are too large, or that the real one lacks, and can choose the wrong order."], "caution": "The crystal's structure or ground state is in some doubt; see the notes after the results.", "values": {"mean_charges_e": {"Ca": 1.37, "Y": 1.72, "Co": 0.04, "P": -0.77}, "charges_of_unlike_sites_e": {"P1": -0.73, "P2": -0.77, "P3": -0.75, "P4": -0.82}, "mean_basin_volumes_Å3": {"Ca": 11.9, "Y": 13.7, "Co": 11.6, "P": 17.0}}, "structure": {"cell": {"a": 3.842, "c": 18.882}, "sites": [["Ca", "1a", 0, 0, 0], ["Ca", "2h", 0.5, 0.5, 0.2517], ["Y", "1b", 0, 0, 0.5], ["Co", "4i", 0, 0.5, 0.1259], ["Co", "4i", 0, 0.5, 0.377], ["P", "2g", 0, 0, 0.1847], ["P", "2g", 0, 0, 0.3172], ["P", "2h", 0.5, 0.5, 0.0674], ["P", "2h", 0.5, 0.5, 0.4354]], "relaxed_in": "r²SCAN", "starting_structure": "a guess, made by putting other elements into another crystal's structure, and relaxing or resizing it with learned potentials"}, "ground_state": {"method": "r²SCAN", "program": "our DFT code", "energy_above_hull_meV_per_atom": 1, "magnetic_order": "ferromagnetic", "kind_of_order_is_decided_in_this_method": false}, "notes_on_the_results": {"notes": ["The remaining notes are on the crystal's structure and ground state.", "The magnetic order is undecided, since the lowest states are too close to rank with confidence."]}, "run_times": {"this_property": ["Our DFT code, r²SCAN single point with Bader charges (20 atoms, 324 k-points, spin-polarised): 49 s on 16 vCPUs (AMD EPYC)."]}}